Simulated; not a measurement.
{"material": "amorphous SiO₂/largely crystalline HfO₂ with an oxide layer of In, at 3.6×10¹⁴ cations/cm²", "family": "thinner and thicker dipole layers between amorphous silica and largely crystalline hafnia", "design": {"dopant": "In", "codopant": null, "share": 50, "cations": 4}, "added_cations_1e14_per_cm2": {"In": 3.63}, "method": "Learned potentials made this structure. NEP89 quenched the two films, and PET-MAD relaxed them, and then, with every mass set to 25 u, melted the middle of the stack at 5000 K, held it at 3200 K for 4.5 ps, cooled it to 1400 K in 9 ps and then to 100 K, and relaxed it. r²SCAN at 500 eV (PAW, Γ point, dipole correction) then relaxed it for up to 12 steps, towards 0.12 eV/Å. Atoms tagged 0 stayed where the potentials put them, and those tagged 2 moved as one body. The undoped stacks' and crystalline oxides' values were calculated beforehand in the DFT code, with the same PAW files. A threshold shift is the vacuum step of a blank, which is the same stack with a layer of HfO₂, less this stack's. The blank's layer has as many cations as this one. What HSE06 adds to the blank is taken from a blank with eight. No cell was tested for whether bonds still join the silica to the hafnia.", "check_against_measurements": "At this dose the method failed its check. With La, Al and Y, mean shifts from the blank were 0.165 V off, where predicting no shift gives 0.166, though the three came out in the measured order. From the stack with no layer, which wasn't the check's zero, they were 0.05 V off. The measured values were interpolated or scaled from other doses, and the other elements and quantities are unchecked at this one. No measured shift was compared for In.", "limits": "There is no silicon channel, gate metal or fixed charge, and the layer was put at the interface by hand. The potentials have no explicit long-range electrostatics. PET-MAD's energies favour large dipoles more than r²SCAN's do, so it probably exaggerates differences between layers. The slab's free faces can set its gap. The melt's height is fixed by an assumed volume for each oxide, which the added thickness mostly repeats.", "note": "This is one small glass. Its step scatters from glass to glass by 0.6 to 1.2 V, depending on the layer, so only the mean of many is a prediction. A state's shares are as the DFT code divides it among the atoms, and another division would give other shares.", "zero_of_the_shifts": "The blank only adds HfO₂ to HfO₂, which should shift nothing, yet its vacuum step lies 0.21 ± 0.05 V from that of the stack with no layer, for an unknown cause. So the zero of these shifts is unsure by about that much, and those from the blank were mostly more negative than the measured ones. This layer's mean shift is negative from the blank and positive from the stack with no layer, so the calculation doesn't show which way it moves a threshold.", "threshold_shift_of_all_cells_V": {"mean": -0.152, "standard_error": 0.062, "cells": 127, "mean_from_the_stack_with_no_layer": 0.06}, "r2SCAN": {"vacuum_step_hafnia_less_silica_eV": 0.379, "slab_gap_eV": 2.67, "highest_filled_state_shares": {"O": 0.94, "Si": 0.0, "Hf": 0.06, "In": 0.0}, "lowest_empty_state_shares": {"O": 0.53, "Si": 0.44, "Hf": 0.0, "In": 0.03}, "threshold_shift_V": -1.75, "largest_force_left_eV_per_angstrom": 0.324, "dopants": {"In": {"effective_coordination_number": 4.47, "oxygen_bond_angstrom": 2.087, "share_of_its_oxygens_on_Si": 0.47, "share_of_its_oxygens_on_Hf": 0.53}}, "Si_O_Si_bridges": 43, "oxygens_on_one_Si": 10, "O_O_bonds": 0}, "structure_from_the_learned_potentials": {"cell_angstrom": [10.5, 10.5, 28.0], "elements": "O O O O O O O O O Si O O Si Si O Si Si Si O O O O O O O Si O O O O O Si O O O O O O O O O O Si Si Si O Si O O O Si O O O Si Si O O Si Si Si O Si O Si Si O O Si O Si Si O Hf O O O O O O O Hf Hf O O O Hf Hf O Hf O O O Hf Hf O Hf O O O Hf O O O O O O Hf O O O O Hf O O Hf O Hf Hf O O O O Hf O Hf O O O O O Hf O Hf Hf O Hf Hf O Hf O Hf O O O O O In O In O In In O", "tags": "1001000100101011101011011101100011011110001100100000001011101111101100002221211212211121211222111111121212112122211111221221121112222212212221221111111111", "positions_angstrom": [[0.492, 4.238, 12.336], [7.977, 2.748, 7.033], [0.426, 9.484, 7.616], [1.774, 7.416, 16.859], [2.584, 2.646, 5.906], [4.185, 0.449, 6.367], [9.515, 9.741, 5.429], [1.638, 5.458, 10.098], [2.039, 4.202, 7.932], [7.746, 1.691, 8.229], [10.35, 9.572, 12.351], [6.371, 1.012, 7.772], [1.654, 1.485, 9.495], [0.568, 9.525, 5.989], [5.177, 3.821, 13.284], [5.486, 5.684, 9.666], [10.25, 5.322, 13.353], [9.56, 9.828, 8.403], [4.355, 9.125, 10.784], [1.297, 8.131, 5.492], [8.5, 6.068, 10.39], [1.514, 2.862, 10.215], [8.597, 4.931, 5.792], [10.317, 6.673, 12.401], [7.569, 1.962, 9.818], [1.62, 4.238, 11.177], [0.085, 3.268, 6.404], [8.516, 5.318, 13.048], [5.94, 7.259, 9.709], [8.351, 9.051, 7.648], [9.152, 0.88, 8.233], [5.559, 10.349, 7.025], [4.016, 6.509, 12.806], [2.914, 5.062, 14.659], [2.138, 6.81, 7.667], [2.651, 9.244, 13.876], [9.731, 9.253, 9.881], [5.918, 1.672, 11.739], [3.058, 4.125, 11.855], [9.245, 4.48, 8.376], [2.243, 1.184, 8.058], [7.773, 6.522, 7.743], [8.756, 6.628, 11.894], [2.888, 3.809, 15.654], [9.147, 3.828, 6.867], [1.614, 5.299, 5.609], [5.653, 2.214, 13.25], [8.038, 7.598, 5.406], [1.598, 0.23, 5.656], [6.657, 4.666, 9.002], [1.607, 3.85, 6.414], [4.051, 5.562, 8.926], [10.165, 6.702, 6.772], [6.602, 9.758, 5.885], [7.052, 0.856, 10.92], [1.216, 6.734, 6.332], [9.821, 2.368, 15.31], [8.118, 8.082, 12.162], [5.537, 8.869, 9.772], [2.69, 1.112, 6.489], [4.346, 4.941, 12.398], [1.588, 8.247, 10.802], [0.494, 9.362, 10.901], [1.208, 0.307, 10.384], [8.752, 9.538, 12.715], [8.066, 5.465, 8.923], [5.38, 5.136, 11.166], [8.19, 0.377, 11.958], [8.619, 6.443, 6.37], [5.19, 9.317, 8.257], [2.451, 5.576, 8.68], [8.099, 9.102, 6.036], [5.578, 3.844, 20.777], [4.108, 7.345, 22.164], [2.813, 2.098, 22.539], [10.482, 5.371, 14.911], [5.255, 9.094, 22.59], [7.236, 4.135, 16.722], [9.555, 2.321, 18.103], [8.108, 3.846, 20.587], [4.168, 3.987, 16.683], [6.695, 5.594, 21.067], [1.444, 2.098, 21.064], [4.238, 9.073, 18.609], [6.99, 5.559, 18.948], [4.619, 1.237, 13.928], [1.445, 9.096, 21.062], [0.475, 5.825, 16.955], [0.006, 2.094, 22.591], [3.239, 0.458, 18.463], [4.25, 5.494, 18.773], [2.814, 9.099, 22.537], [2.812, 5.601, 22.538], [4.108, 0.344, 22.167], [8.201, 3.73, 18.465], [1.621, 3.994, 16.819], [3.123, 3.755, 18.532], [1.715, 9.069, 18.946], [1.683, 2.014, 18.707], [9.749, 7.497, 16.875], [5.674, 9.138, 17.132], [2.858, 7.346, 20.579], [5.849, 5.805, 15.153], [5.253, 5.594, 22.589], [1.907, 0.093, 16.691], [8.063, 5.597, 22.543], [7.134, 2.05, 18.982], [3.5, 0.112, 15.105], [0.328, 3.847, 20.778], [6.983, 9.174, 18.924], [0.329, 7.347, 20.776], [0.007, 9.096, 22.59], [9.359, 7.346, 22.169], [9.495, 9.11, 18.794], [9.865, 0.198, 16.854], [5.723, 5.577, 17.271], [9.47, 5.399, 18.208], [0.458, 9.069, 17.376], [4.107, 3.844, 22.168], [8.108, 0.346, 20.585], [4.841, 8.974, 15.217], [8.065, 2.098, 22.544], [8.11, 7.345, 20.585], [0.611, 1.9, 16.732], [1.647, 5.682, 18.843], [6.696, 2.096, 21.069], [4.499, 0.375, 16.85], [2.49, 2.25, 15.34], [4.196, 2.16, 18.842], [2.858, 0.347, 20.581], [5.58, 0.346, 20.777], [9.361, 0.345, 22.168], [0.33, 0.346, 20.773], [1.443, 5.598, 21.063], [3.085, 7.284, 18.491], [5.255, 2.095, 22.594], [6.696, 9.096, 21.067], [8.326, 0.369, 18.441], [5.582, 7.345, 20.776], [9.358, 3.846, 22.171], [8.064, 9.099, 22.542], [8.346, 7.359, 18.435], [2.856, 3.846, 20.583], [0.005, 5.596, 22.592], [7.062, 2.381, 14.099], [8.481, 9.685, 14.258], [4.398, 7.149, 16.933], [3.112, 8.367, 12.139], [7.205, 0.089, 16.781], [4.091, 6.977, 14.884], [6.696, 9.955, 10.18], [8.339, 0.957, 15.224], [7.213, 4.412, 14.644], [6.896, 7.363, 17.1]]}, "structure_after_r2SCAN": {"cell_angstrom": [10.5, 10.5, 28.0], "elements": "O O O O O O O O O Si O O Si Si O Si Si Si O O O O O O O Si O O O O O Si O O O O O O O O O O Si Si Si O Si O O O Si O O O Si Si O O Si Si Si O Si O Si Si O O Si O Si Si O Hf O O O O O O O Hf Hf O O O Hf Hf O Hf O O O Hf Hf O Hf O O O Hf O O O O O O Hf O O O O Hf O O Hf O Hf Hf O O O O Hf O Hf O O O O O Hf O Hf Hf O Hf Hf O Hf O Hf O O O O O In O In O In In O", "tags": "1001000100101011101011011101100011011110001100100000001011101111101100002221211212211121211222111111121212112122211111221221121112222212212221221111111111", "positions_angstrom": [[0.578, 4.168, 12.29], [7.977, 2.748, 7.033], [0.426, 9.484, 7.616], [1.915, 7.391, 16.719], [2.584, 2.646, 5.906], [4.185, 0.449, 6.367], [9.515, 9.741, 5.429], [1.634, 5.43, 10.089], [2.039, 4.202, 7.932], [7.746, 1.691, 8.229], [10.498, 9.445, 12.31], [6.371, 1.012, 7.772], [1.664, 1.455, 9.494], [0.568, 9.525, 5.989], [5.434, 3.706, 13.124], [5.46, 5.639, 9.749], [10.354, 5.258, 13.278], [9.56, 9.828, 8.403], [4.433, 9.109, 10.803], [1.297, 8.131, 5.492], [8.548, 6.063, 10.36], [1.442, 2.825, 10.156], [8.597, 4.931, 5.792], [10.423, 6.614, 12.328], [7.625, 1.914, 9.822], [1.686, 4.162, 11.116], [0.085, 3.268, 6.404], [8.626, 5.257, 12.969], [5.949, 7.221, 9.692], [8.351, 9.051, 7.648], [9.152, 0.88, 8.233], [5.559, 10.349, 7.025], [3.924, 6.487, 12.734], [3.292, 4.582, 14.076], [2.138, 6.81, 7.667], [3.003, 8.935, 13.896], [9.742, 9.239, 9.867], [6.005, 1.484, 11.654], [3.153, 3.964, 11.664], [9.245, 4.48, 8.376], [2.243, 1.184, 8.058], [7.773, 6.522, 7.743], [8.849, 6.575, 11.862], [3.169, 3.675, 15.396], [9.147, 3.828, 6.867], [1.614, 5.299, 5.609], [5.781, 2.095, 13.13], [8.038, 7.598, 5.406], [1.598, 0.23, 5.656], [6.657, 4.666, 9.002], [1.607, 3.85, 6.414], [4.051, 5.562, 8.926], [10.165, 6.702, 6.772], [6.602, 9.758, 5.885], [7.177, 0.729, 10.877], [1.216, 6.734, 6.332], [10.175, 2.146, 14.893], [8.22, 8.023, 12.149], [5.581, 8.824, 9.758], [2.69, 1.112, 6.489], [4.23, 4.82, 12.591], [1.629, 8.189, 10.59], [0.553, 9.306, 10.818], [1.252, 0.258, 10.371], [8.9, 9.446, 12.696], [8.066, 5.465, 8.923], [5.311, 5.161, 11.248], [8.335, 0.271, 11.905], [8.619, 6.443, 6.37], [5.19, 9.317, 8.257], [2.451, 5.576, 8.68], [8.099, 9.102, 6.036], [5.783, 3.852, 20.57], [4.313, 7.352, 21.957], [3.017, 2.105, 22.332], [10.661, 5.332, 14.812], [5.46, 9.102, 22.382], [7.384, 4.234, 16.461], [9.861, 2.737, 17.608], [8.312, 3.854, 20.38], [4.416, 3.981, 16.407], [6.899, 5.602, 20.86], [1.649, 2.105, 20.857], [4.434, 9.084, 18.418], [7.134, 5.585, 18.71], [4.612, 1.224, 13.72], [1.65, 9.104, 20.855], [0.644, 5.806, 16.85], [0.211, 2.102, 22.384], [3.403, 0.481, 18.287], [4.433, 5.546, 18.482], [3.018, 9.107, 22.329], [3.016, 5.608, 22.331], [4.313, 0.352, 21.96], [8.365, 3.808, 18.228], [1.907, 4.06, 16.475], [3.328, 3.78, 18.305], [1.907, 9.082, 18.745], [1.882, 2.033, 18.462], [9.92, 7.49, 16.664], [5.917, 9.203, 16.974], [3.063, 7.354, 20.372], [5.958, 5.887, 14.855], [5.458, 5.601, 22.382], [2.081, 0.015, 16.487], [8.267, 5.605, 22.336], [7.442, 2.061, 18.754], [3.69, 0.086, 15.006], [0.533, 3.855, 20.57], [7.182, 9.228, 18.718], [0.534, 7.354, 20.569], [0.211, 9.104, 22.382], [9.564, 7.354, 21.962], [9.685, 9.057, 18.628], [10.062, 0.29, 16.849], [5.882, 5.665, 16.999], [9.631, 5.512, 18.133], [0.62, 9.06, 17.205], [4.312, 3.851, 21.96], [8.313, 0.354, 20.378], [5.338, 9.225, 14.991], [8.269, 2.106, 22.337], [8.314, 7.353, 20.378], [0.836, 1.914, 16.461], [1.848, 5.626, 18.638], [6.9, 2.104, 20.862], [4.676, 0.415, 16.692], [2.714, 2.114, 15.255], [4.386, 2.183, 18.63], [3.063, 0.354, 20.374], [5.785, 0.354, 20.57], [9.566, 0.352, 21.961], [0.534, 0.354, 20.566], [1.648, 5.605, 20.856], [3.283, 7.322, 18.269], [5.46, 2.103, 22.387], [6.901, 9.103, 20.86], [8.495, 0.322, 18.284], [5.787, 7.353, 20.569], [9.563, 3.853, 21.964], [8.268, 9.106, 22.335], [8.538, 7.337, 18.232], [3.06, 3.854, 20.376], [0.21, 5.604, 22.385], [7.178, 2.232, 13.999], [8.695, 9.603, 14.24], [4.543, 7.254, 16.629], [3.082, 8.228, 11.986], [7.404, 0.141, 16.61], [4.511, 7.382, 14.554], [6.811, 9.849, 10.113], [8.558, 0.945, 15.063], [7.187, 4.342, 14.394], [7.064, 7.412, 16.892]]}, "run_times": ["melt and quench of 2 cells with the learned potential PET-MAD, 64 runs (154 atoms): 1,990 to 5,156 s each on 4 vCPUs (AMD EPYC, Intel Xeon).", "r²SCAN relaxation, 127 runs (154 atoms): 94 to 569 s each on 16 vCPUs (AMD EPYC, Intel Xeon).", "HSE06 single point, 4 runs (154 atoms): 332 to 412 s each on 16 vCPUs (AMD EPYC)."]}